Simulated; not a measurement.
{"formula": "Rb2VTe2S", "space_group": "P-1", "property": "magnetic ground state among collinear orders", "method": {"name": "r²SCAN+rVV10", "program": "dft", "known_error": "On insulators without a U in our tests, it told rightly whether a magnet has a net moment or is an antiferromagnet in 124 of 135, missed measured ordered moments by 0.4 μB on average, and gave an order to 9 of 22 that really have none. Its competing phases and elements may have used any of our builds. Put on one zero, their energies agreed within 0.13 meV per atom in nine of ten, but about one magnetic run in fifty ended in another state."}, "notes": ["The values leave out spin–orbit coupling.", "Without spin–orbit coupling, a narrow gap in r²SCAN+rVV10 of a compound of Sb, Te, Hg or Tl can be too wide as well as too narrow."], "caution": "Some of these results are doubtful; see the notes after them.", "values": {"magnetic_order": "none", "kind_of_order_is_decided_in_this_method": true, "net_moment_μB_per_formula_unit": 0.0, "list_of_orders": [{"order": "spins opposed in all of the V–V pairs at 2.90 Å, none at 6.85 Å and none at 7.46 Å (0.5 μB on V)", "energy_meV_per_magnetic_atom": -30}, {"order": "spins opposed in all of the V–V pairs at 2.90 Å, all at 6.85 Å and all at 7.46 Å (0.5 μB on V)", "energy_meV_per_magnetic_atom": -30}, {"order": "spins opposed in all of the V–V pairs at 2.90 Å, none at 6.85 Å and all at 7.46 Å (0.5 μB on V)", "energy_meV_per_magnetic_atom": -30}, {"order": "spins opposed in all of the V–V pairs at 2.90 Å, all at 6.85 Å and none at 7.46 Å (0.5 μB on V)", "energy_meV_per_magnetic_atom": -30}, {"order": "parallel spins (1.0 μB on V)", "energy_meV_per_magnetic_atom": 0}]}, "structure": {"cell": {"a": 7.319, "b": 7.844, "c": 8.868, "alpha": 76.21, "beta": 68.84, "gamma": 69.28}, "sites": [["Rb", "2i", 0.0817, 0.1719, 0.1706], ["Rb", "2i", 0.3414, 0.5809, 0.3172], ["V", "2i", 0.3914, 0.0415, 0.6527], ["Te", "2i", 0.1604, 0.3522, 0.7294], ["Te", "2i", 0.3949, 0.8131, 0.9019], ["S", "2i", 0.2925, 0.9459, 0.4863]], "relaxed_in": "r²SCAN+rVV10", "starting_structure": "a calculated one from the Open Quantum Materials Database"}, "ground_state": {"method": "r²SCAN+rVV10", "program": "dft", "energy_above_hull_meV_per_atom": 68}, "notes_on_the_results": {"notes": ["By their coarse meshes of k-points, the list's energies can be several meV off.", "No state is clearly lower than this one, of those found from 17 collinear starts. The list's distances and energies, per V, are from rougher runs with fewer k-points, on the structure relaxed from parallel spins. With the two compared states relaxed and with the full k-points, this state lies 68 meV per V below parallel spins. The list leaves out further states, from −9.4 up."]}}